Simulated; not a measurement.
{"formula": "C10H21NO3", "space_group": "P2_1", "property": "effective masses", "method": {"name": "r²SCAN+rVV10 without spin–orbit coupling or phonons, as the bare bands' conductivity masses, averaged over each edge's carriers at 300 K", "program": "The DFT code and BoltzTraP2 26.3.1"}, "notes": ["A carrier's mass is the harmonic mean over directions.", "The distance to the next band is the least at one k-point, among the states within 0.1 eV of the edge.", "A density-of-states mass gives the effective density of states at 300 K, and can lie under the conductivity mass where a band isn't parabolic.", "Values are capped at 50 mₑ. A heavier mass is only rough, and the interpolation's noise can make it far too light.", "Coordinates of k are in the reciprocal axes of the conventional cell.", "The remaining notes are on the crystal's structure and ground state.", "In a crystal of molecules, the gap in r²SCAN+rVV10 was typically 35 to 45% narrower than by G₀W₀ in our tests."], "caution": "Some of these results are doubtful; see the notes after them.", "structure": {"cell": {"a": 8.648, "b": 7.829, "c": 8.504, "beta": 115.33}, "sites": [["C", "2a", 0.0005, 0, 0.1781], ["C", "2a", 0.0584, 0.5886, 0.6941], ["C", "2a", 0.0841, 0.0501, 0.4891], ["C", "2a", 0.1138, 0.3433, 0.8907], ["C", "2a", 0.1973, 0.9171, 0.4604], ["C", "2a", 0.2356, 0.5101, 0.7349], ["C", "2a", 0.2566, 0.9004, 0.0358], ["C", "2a", 0.2589, 0.8303, 0.203], ["C", "2a", 0.2851, 0.4102, 0.9048], ["C", "2a", 0.4369, 0.7723, 0.3283], ["H", "2a", 0.0066, 0.5816, 0.9283], ["H", "2a", 0.0318, 1.0032, 0.5773], ["H", "2a", 0.0678, 0.726, 0.7154], ["H", "2a", 0.0705, 0.2384, 0.7966], ["H", "2a", 0.1207, 0.2978, 0.0145], ["H", "2a", 0.1286, 0.9386, 0.9432], ["H", "2a", 0.1587, 0.1651, 0.5449], ["H", "2a", 0.148, 0.7873, 0.4501], ["H", "2a", 0.173, 0.721, 0.1773], ["H", "2a", 0.1905, 0.3214, 0.295], ["H", "2a", 0.2243, 0.4232, 0.6299], ["H", "2a", 0.259, 0.5049, 0.3567], ["H", "2a", 0.3008, 0.8008, -0.0251], ["H", "2a", 0.3308, 0.9177, 0.5545], ["H", "2a", 0.3301, 0.6063, 0.7422], ["H", "2a", 0.3423, 0.0098, 0.0635], ["H", "2a", 0.3421, 0.4946, 1.0181], ["H", "2a", 0.3769, 0.3078, 0.9226], ["H", "2a", 0.4537, 0.1359, 0.4531], ["H", "2a", 0.4946, 0.7109, 0.2498], ["H", "2a", 0.5162, 0.8834, 0.3917], ["O", "2a", 0.1538, 0.4406, 0.2926], ["O", "2a", 0.2757, 0.1179, 0.3008], ["O", "2a", 0.4274, 0.6567, 0.4512], ["N", "2a", 0.1895, 0.9655, 0.2852]], "relaxed_in": "r²SCAN+rVV10", "starting_structure": "a measured one from the Crystallography Open Database"}, "values": {"electron_mass_mₑ": 2.1, "electron_masses_by_direction_mₑ": {"along b": 1.6, "at 9° from [101]": 1.9, "at 10° from [10−1]": 4.0}, "electron_density_of_states_mass_mₑ": 2.1, "effective_density_of_conduction_states_at_300_K_per_cm3": 7.5e+19, "conduction_bottom_at": "Γ", "distance_to_the_next_conduction_band_eV": 0.48, "hole_mass_mₑ": "over 50", "hole_masses_by_direction_mₑ": {"along b": 43, "at 10° from [101]": 48, "at 11° from [10−1]": "over 50"}, "hole_density_of_states_mass_mₑ": 21, "effective_density_of_valence_states_at_300_K_per_cm3": 2.4e+21, "valence_top_at": "zone-boundary point k = (0, 0, 0.5)", "distance_to_the_next_valence_band_eV": 0.0}, "ground_state": {"method": "r²SCAN+rVV10", "program": "dft", "energy_above_hull_meV_per_atom": 155, "magnetic_order": "none"}, "notes_on_the_results": {"notes": ["The valence band comes within 0.02 eV of its top at Γ too.", "Holes, whose edge lies at the zone-boundary point k = (0, 0, 0.5): 42.7 mₑ along b, 48.4 at 10° from [101] and 130 at 11° from [10−1], with a harmonic mean of 58. Their band comes within 0.02 eV of that edge at Γ, where the gap counts as direct. Their density-of-states mass, with all bands and valleys, is 21.1 mₑ. At the edge's own wavevector, the next band lies 0.03 eV lower. Among the states within 0.1 eV of the edge, that vertical distance falls to zero.", "HSE06 puts a band edge in another valley, so the masses may differ from these.", "The remaining notes are on the crystal's structure and ground state.", "Its volume ends 8% smaller than in the measured structure from which it began. The calculation leaves out thermal and zero-point expansion."], "on_the_method": {"known_error": "We have no test on crystals of molecules or on bands as narrow as its holes', whose masses depend strongly on the functional, and whose real carriers often hop as small polarons."}}, "run_times": {"this_property": ["r²SCAN+rVV10 single point with band energies, 6 runs (70 atoms, 3×3×3 k-mesh): from 14 s (bands at 1 k-point) to 2.5 min (bands at 320 k-points) on 16 vCPUs, summing to 7.4 min.", "BoltzTraP2, band interpolation and Boltzmann transport (70 atoms, 8 bands, 285 irreducible k-points): 4 s on 4 vCPUs (AMD EPYC).", "Together these used 2.0 vCPU-hours."]}}